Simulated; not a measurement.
{"formula": "PdAlTe2", "space_group": "R3m", "property": "relaxed structure and formation energy", "method": {"name": "r²SCAN+rVV10", "program": "dft", "known_error": "On layered crystals in our tests, it missed measured formation enthalpies by 0.08 eV per atom and volumes by 1.9% on average. Its competing phases and elements may have used any of our builds. Put on one zero, their energies agreed within 0.13 meV per atom in nine of ten, but about one magnetic run in fifty ended in another state."}, "notes": ["A learned potential took the relaxation's first steps, and DFT finished it. No distortion of lower symmetry was looked for, except any that an order of spins or orbitals brings, so the crystal may be unstable against one.", "The values with spin–orbit coupling rest on a further run, with no atom moved. All the others leave it out.", "The hull is built from a list of measured and predicted phases of these elements, in the same method. Most of those were relaxed by a learned potential and then loosely by DFT, which in a few left the potential's cell as it was.", "In our tests the cohesive energies of 22 transition metals missed by 0.4 eV per atom on average, and a compound carries its elements' errors in proportion.", "The states at the Fermi level are averaged over about 0.1 eV.", "A label such as Te1 counts that element's sites, in the structure's order.", "The formation energy is relative to fcc Pd (ferromagnetic in r²SCAN+rVV10, unlike the real metal; the moments lower that metal by about 10 meV per Pd atom), fcc Al and trigonal Te.", "Our list of phases has no other structure of this formula, so none was compared."], "values": {"formation_energy_eV_per_atom": -0.452, "energy_above_hull_meV_per_atom": 83, "cohesive_energy_eV_per_atom": 3.75, "band_gap_eV": 0.0, "states_at_fermi_level_per_eV_per_atom": 0.41, "unenhanced_sommerfeld_coefficient_mJ_per_K2_per_mol_of_atoms": 0.97, "density_g_per_cm3": 6.35, "volume_Å3_per_atom": 25.41, "magnetic_order": "none", "formation_energy_with_spin_orbit_eV_per_atom": -0.449, "band_gap_with_spin_orbit_eV": 0.0, "states_at_fermi_level_with_spin_orbit_per_eV_per_atom": 0.4, "dimensions_of_bonding": 2, "is_polar": true, "nearest_neighbours_Å": {"Pd–Al": 2.58, "Pd–Te": 2.67}, "neighbours": {"Pd": "3 Al at 2.58 Å and 4 Te (1 at 2.67 and 3 at 2.68 Å) [PdTe₄ tetrahedron, angles 97 to 120°]", "Al": "3 Pd at 2.58 Å and 3 Te at 2.79 Å [3 more Te at 3.38 Å]", "Te1": "1 Pd at 2.67 Å and 3 Al at 2.79 Å", "Te2": "3 Pd at 2.68 Å"}, "lowest_mixture_of_other_formulas": [{"formula": "PdTe2", "space_group": "P-3m1", "share_of_atoms": 0.429, "formation_energy_eV_per_atom": -0.349, "structure_is_from": "the Materials Project"}, {"formula": "Al2Te3", "space_group": "P2_1/c", "share_of_atoms": 0.357, "formation_energy_eV_per_atom": -0.526, "structure_is_from": "the Materials Project"}, {"formula": "PdAl", "space_group": "P2_13", "share_of_atoms": 0.214, "formation_energy_eV_per_atom": -0.92, "structure_is_from": "the Materials Project"}], "energy_above_that_mixture_meV_per_atom": 83}, "structure": {"cell": {"a": 4.024, "c": 21.742}, "sites": [["Pd", "3a", 0, 0, 0], ["Al", "3a", 0, 0, 0.3848], ["Te", "3a", 0, 0, 0.1226], ["Te", "3a", 0, 0, 0.6052]], "relaxed_in": "r²SCAN+rVV10", "before_relaxation": {"source": "a calculated one from the Alexandria database", "space_group": "Cm", "cell": {"a": 7.017, "b": 4.049, "c": 8.051, "beta": 107.52}, "sites": [["Pd", "2a", 0, 0, 0], ["Al", "2a", 0.384, 0, 0.1465], ["Te", "2a", 0.1213, 0, 0.3499], ["Te", "2a", 0.605, 0, 0.8213]]}}, "notes_on_the_results": {"notes": ["The crystal's relaxation began in space group Cm with 4 atoms in the primitive cell, and ended within 0.03 Å of the higher symmetry of space group R3m.", "Through its 4 Te, Pd shares corners with 6 Pd (Pd–Te–Pd 97°) and 3 Al. Through its 3 Te, Al shares corners with 3 Pd and 6 Al (Al–Te–Al 92°).", "The strongest bonds, judged by their lengths, form layers, and the shortest contact between those is Te–Te at 3.99 Å.", "No lower state came from starting with parallel or opposed spins."]}, "run_times": {"relaxation_and_ground_state": ["The learned potential PET-MAD, first guess at the structure, which DFT may not use (4 atoms): 10 s on 4 vCPUs (Intel Xeon).", "r²SCAN+rVV10 single point, 7 runs (4 atoms): from 7 s (324 k-points, light settings) to 18 s (324 k-points, spin-polarised, light settings) on 4 vCPUs (AMD EPYC), summing to 91 s.", "r²SCAN+rVV10 single point, 3 runs (8 atoms, spin-polarised, light settings): from 10 s (162 k-points) to 15 s (192 k-points) on 16 vCPUs (AMD EPYC), summing to 36 s.", "r²SCAN+rVV10 relaxation, 2 runs (4 atoms): 17 s (405 k-points, 8 steps) and 39 s (2,312 k-points, 6 steps) on 16 vCPUs (AMD EPYC).", "r²SCAN+rVV10 single point with band energies (4 atoms, 500 k-points, bands at 554 k-points): 12 s on 16 vCPUs (AMD EPYC).", "r²SCAN+rVV10 single point with density of states (4 atoms, 1,372 k-points): 14 s on 16 vCPUs (AMD EPYC).", "r²SCAN+rVV10+SOC single point with density of states (4 atoms, 1,372 k-points): 38 s on 16 vCPUs (AMD EPYC).", "Together these used 48 vCPU-minutes."]}}